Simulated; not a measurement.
{"material": "amorphous Tm₀.₈Y₀.₂O₁.₅ on monolayer WS₂", "family": "amorphous insulators on monolayer channels", "design": {"channel": "WS2", "host": "Tm", "guest": "Y", "share": 0.2, "nitrogen": 0}, "what": "one periodic stack of amorphous Tm₀.₈Y₀.₂O₁.₅ and monolayer WS₂, with two interfaces", "formula": "Tm35W12Y9H8O70S24", "method": "A stack is periodic, with one perfect trigonal prismatic sheet of 12 formula units between the two faces of a film of the insulator. The film was melted and quenched alone by the learned potential PET-MAD, with every mass set to 25 u, and four hydrogens on each face, which extra anions balance (two H₂O in an oxide). Restraints kept it within 21 Å, the anions apart, and each hydrogen on an anion near its face. That potential, with D3's dispersion, laid the sheet on the film and set the stack's height. Then r²SCAN+rVV10 relaxed its atoms for up to about eight steps at Γ, and r²SCAN at one other k-point lined up the sheet and the film's middle by the potentials at their atoms. The insulator's edges are medians over 6 cells of the glass alone, which PET-MAD quenched and r²SCAN relaxed. They are from PBE0 with 1/ε∞ of exact exchange, in one snapshot of PET-MAD's zero-point and 300 K vibrations. The sheet is cut from the 2H crystal, as r²SCAN+rVV10 relaxes that. Its edges are the free sheet's in HSE06, each moved as spin–orbit coupling moves r²SCAN's. The code is our DFT code, but for the crystal, the spin–orbit shifts and the glass's ε∞, which are VASP's.", "check_against_measurements": {"summary": "This method failed its check, against 20 barriers for holes by photoemission on MoS₂ and WS₂ of one or more layers. A change of insulator was 1.31 eV off (root mean square), where 0.5 was allowed and predicting no change gives 1.28. The values were 1.0 eV off, and the worst, one each of TiO₂ and ZnO, 2.5 eV. Three changes of channel on silica were 0.95 eV off, against 0.57. Six conduction edges by internal photoemission were from 0.4 eV too low to 1.4 eV too high. These figures are from before hydrogen was tethered to the anions in the melt. The channel's gap, which the barrier for electrons subtracts, is unchecked, as are the density, the permittivity and the bonds.", "properties": {}}, "known_limit": "Where our DFT code holds a lanthanide's 4f shell in the core, it uses pslibrary's PAW files with an added f projector. That projector was set by agreement with VASP, so a repeat in VASP isn't wholly independent.", "caveats": ["The barriers rest on the dipoles of the film's faces, which the potential and the assumed amount of hydrogen set, and the standard errors leave that out. The potential feels no long-range field, and nothing keeps a film unpolarised. So a stack's barriers are for the film's middle, between faces whose own can differ by 2 eV. An insulator that is grown on a sheet may meet it quite differently, and its screening of the sheet's gap isn't included.", "A stack has a gap if r²SCAN gives it over 0.3 eV at its one k-point. The others are averaged in, and the mean is unsound if they are the majority.", "The learned potential treated Tm as Lu. DFT has Tm with its 4f shell in the core, so the edges leave out any 4f levels.", "By our own rule, a cell is partly crystallised if its cations' strongest Bragg peak is over half a perfect crystal's. Glassy ones have 0.15 to 0.4 of it, and some lie between.", "The hybrid's gaps of these glasses can miss those of real films by about 2 eV either way. Silica's is 9.9 eV against a measured 8.9 (Afanas'ev and Stesmans, 2000).", "The quick quench leaves defects in some films, such as molecules of water, or silicon with under four anions."], "this_stack": {"electron_barrier_ev": 3.116, "hole_barrier_ev": 0.492, "r2scan_gap_at_one_k_point_ev": 1.557}, "mean_of_all_stacks": {"electron_barrier_ev": 3.063, "hole_barrier_ev": 0.546, "percent_with_a_gap": 100.0}, "partly_crystallised": false, "strongest_bragg_peak_of_the_cations": 0.372, "closest_pair_across_without_hydrogen": {"atoms": "S–O", "angstrom": 3.01}, "hydrogens_on_no_anion": 0, "oxygens_with_two_or_more_hydrogens": 0, "quench_ps": 15.3, "structure_from_learned_potential": {"lattice_angstrom": [[10.97, 0.0, 0.0], [-5.485, 9.5, 0.0], [0.0, 0.0, 23.175]], "sites_fractional": [["W", 0.1713, 0.6901, 0.0525], ["S", 0.8359, 0.3546, 0.9858], ["S", 0.8373, 0.3554, 0.1208], ["W", 0.3368, 0.0214, 0.0529], ["S", 0.0032, 0.6883, 0.9856], ["S", 0.005, 0.6891, 0.1206], ["W", 0.1709, 0.1882, 0.052], ["S", 0.8368, 0.8555, 0.9863], ["S", 0.8372, 0.8549, 0.1214], ["W", 0.3395, 0.5218, 0.0522], ["S", 0.0028, 0.1876, 0.9853], ["S", 0.0064, 0.1925, 0.1195], ["W", 0.5032, 0.8538, 0.0542], ["S", 0.1714, 0.522, 0.985], ["S", 0.1738, 0.524, 0.1177], ["W", 0.5042, 0.3557, 0.0524], ["S", 0.1701, 0.0205, 0.9852], ["S", 0.1704, 0.0221, 0.1197], ["W", 0.6698, 0.6881, 0.0537], ["S", 0.3376, 0.3548, 0.9845], ["S", 0.3366, 0.3538, 0.12], ["W", 0.8383, 0.0221, 0.0544], ["S", 0.5048, 0.6893, 0.9856], ["S", 0.5029, 0.6873, 0.1211], ["W", 0.6708, 0.189, 0.0542], ["S", 0.3391, 0.8559, 0.9856], ["S", 0.3368, 0.8564, 0.1207], ["W", 0.8368, 0.5218, 0.0535], ["S", 0.5049, 0.188, 0.9854], ["S", 0.5021, 0.1891, 0.1199], ["W", 0.0036, 0.855, 0.0532], ["S", 0.6714, 0.5232, 0.9857], ["S", 0.6698, 0.5213, 0.1213], ["W", 0.0038, 0.3559, 0.0522], ["S", 0.6716, 0.0214, 0.9884], ["S", 0.6705, 0.0216, 0.122], ["Tm", 0.3723, 0.1056, 0.6535], ["O", 0.9693, 0.638, 0.5647], ["O", 0.6079, 0.1715, 0.243], ["Tm", 0.8698, 0.7896, 0.556], ["Tm", 0.9521, 0.2786, 0.3796], ["Y", 0.158, 0.6793, 0.7918], ["Tm", 0.622, 0.9437, 0.4101], ["O", 0.287, 0.2541, 0.2891], ["Y", 0.5078, 0.5003, 0.6879], ["Tm", 0.7818, 0.9745, 0.8407], ["O", 0.8936, 0.382, 0.6696], ["Tm", 0.5361, 0.0307, 0.7741], ["O", 0.1732, 0.0253, 0.4045], ["O", 0.9745, 0.8234, 0.4752], ["O", 0.4686, 0.3266, 0.457], ["O", 0.3837, 0.5561, 0.491], ["Tm", 0.4492, 0.2809, 0.8054], ["O", 0.027, 0.0724, 0.2349], ["Tm", 0.3101, 0.9255, 0.4105], ["O", 0.9137, 0.9167, 0.7871], ["O", 0.6745, 0.7106, 0.5212], ["Y", 0.6447, 0.0368, 0.6075], ["O", 0.6577, 0.7551, 0.852], ["O", 0.6951, 0.791, 0.3999], ["Tm", 0.8668, 0.2039, 0.7251], ["O", 0.7177, 0.2432, 0.7691], ["O", 0.9716, 0.0183, 0.5476], ["Tm", 0.477, 0.6855, 0.3097], ["O", 0.1247, 0.3167, 0.5873], ["Tm", 0.7523, 0.4271, 0.7265], ["O", 0.4058, 0.7811, 0.391], ["O", 0.4132, 0.4475, 0.7889], ["Tm", 0.1566, 0.0437, 0.5004], ["O", 0.3861, 0.803, 0.7711], ["O", 0.3638, 0.0587, 0.7923], ["O", 0.2321, 0.8729, 0.6312], ["Tm", 0.1549, 0.6458, 0.2891], ["O", 0.5889, 0.8104, 0.6443], ["O", 0.6688, 0.7343, 0.2679], ["O", 0.8495, 0.0715, 0.6549], ["O", 0.4313, 0.1531, 0.3401], ["O", 0.9303, 0.855, 0.6464], ["O", 0.0691, 0.8003, 0.8439], ["O", 0.9258, 0.6337, 0.7537], ["O", 0.3597, 0.7568, 0.2573], ["Tm", 0.773, 0.6451, 0.3133], ["Tm", 0.6242, 0.3214, 0.3832], ["Y", 0.9668, 0.2189, 0.514], ["O", 0.6223, 0.9446, 0.3182], ["O", 0.3524, 0.5727, 0.7054], ["Y", 0.2539, 0.7959, 0.5464], ["Tm", 0.2523, 0.573, 0.4264], ["Tm", 0.4435, 0.9749, 0.2787], ["Y", 0.1598, 0.0133, 0.3001], ["O", 0.2643, 0.1583, 0.5816], ["O", 0.5118, 0.3085, 0.7157], ["Tm", 0.3155, 0.3599, 0.5407], ["Tm", 0.585, 0.5883, 0.4436], ["O", 0.7538, 0.5362, 0.6487], ["O", 0.3122, 0.038, 0.234], ["Tm", 0.7691, 0.8676, 0.6984], ["O", 0.7353, 0.4008, 0.4972], ["Tm", 0.806, 0.3358, 0.2659], ["O", 0.938, 0.6228, 0.2656], ["O", 0.2256, 0.1899, 0.8314], ["O", 0.8884, 0.1979, 0.2863], ["O", 0.6777, 0.4522, 0.8249], ["O", 0.1747, 0.7138, 0.4564], ["O", 0.0252, 0.4141, 0.4578], ["O", 0.333, 0.5027, 0.2495], ["O", 0.1709, 0.2367, 0.4713], ["O", 0.4955, 0.8911, 0.5426], ["O", 0.9233, 0.8797, 0.3234], ["Tm", 0.8072, 0.964, 0.2757], ["Y", 0.9317, 0.575, 0.4628], ["Tm", 0.804, 0.697, 0.8122], ["O", 0.2824, 0.6433, 0.5971], ["O", 0.6117, 0.0157, 0.8609], ["Tm", 0.3684, 0.7781, 0.6763], ["Tm", 0.4634, 0.2554, 0.2514], ["O", 0.7522, 0.5627, 0.4009], ["Tm", 0.4638, 0.6606, 0.7985], ["Tm", 0.9985, 0.7008, 0.6602], ["O", 0.0747, 0.1835, 0.3533], ["O", 0.9404, 0.2141, 0.8225], ["Tm", 0.5341, 0.1921, 0.5047], ["Tm", 0.067, 0.1112, 0.6356], ["O", 0.5009, 0.0095, 0.6811], ["Tm", 0.1265, 0.3063, 0.271], ["O", 0.2336, 0.5531, 0.8297], ["O", 0.8479, 0.0849, 0.4328], ["O", 0.0378, 0.4496, 0.2332], ["O", 0.14, 0.4807, 0.3439], ["Tm", 0.1453, 0.0055, 0.7861], ["Y", 0.1828, 0.347, 0.7987], ["Tm", 0.1492, 0.4665, 0.6553], ["O", 0.6607, 0.6689, 0.7434], ["O", 0.4184, 0.516, 0.3767], ["O", 0.3231, 0.9999, 0.5003], ["Tm", 0.4951, 0.6931, 0.5649], ["O", 0.7929, 0.2126, 0.5559], ["O", 0.7107, 0.983, 0.7587], ["O", 0.1445, 0.6421, 0.7005], ["O", 0.4609, 0.4947, 0.5999], ["O", 0.8198, 0.3569, 0.3568], ["O", 0.189, 0.0814, 0.7011], ["O", 0.5641, 0.2093, 0.5964], ["O", 0.6467, 0.4206, 0.2945], ["Tm", 0.7805, 0.3975, 0.5877], ["Y", 0.2956, 0.2716, 0.3867], ["Tm", 0.9255, 0.9402, 0.4098], ["O", 0.2172, 0.8485, 0.3268], ["O", 0.5598, 0.1011, 0.4272], ["O", 0.0895, 0.2886, 0.713], ["H", 0.0556, 0.0611, 0.1969], ["H", 0.3355, 0.562, 0.2184], ["H", 0.0568, 0.4693, 0.1927], ["H", 0.9419, 0.6451, 0.225], ["H", 0.0999, 0.8286, 0.8831], ["H", 0.8885, 0.2572, 0.8373], ["H", 0.7265, 0.4104, 0.8436], ["H", 0.5642, 0.0015, 0.897]]}, "structure_after_r2scan": {"lattice_angstrom": [[10.97, 0.0, 0.0], [-5.485, 9.5, 0.0], [0.0, 0.0, 23.175]], "sites_fractional": [["W", 0.2101, 0.766, 0.0489], ["S", 0.8748, 0.4314, 0.9803], ["S", 0.874, 0.4317, 0.1159], ["W", 0.3751, 0.098, 0.048], ["S", 0.043, 0.7653, 0.9818], ["S", 0.0417, 0.7657, 0.1164], ["W", 0.2093, 0.2649, 0.0464], ["S", 0.8754, 0.9325, 0.9793], ["S", 0.8724, 0.93, 0.1145], ["W", 0.3759, 0.5986, 0.0473], ["S", 0.0422, 0.2664, 0.9796], ["S", 0.0438, 0.265, 0.1152], ["W", 0.5427, 0.9318, 0.0482], ["S", 0.2084, 0.5996, 0.9803], ["S", 0.2109, 0.5993, 0.1153], ["W", 0.5422, 0.4321, 0.0463], ["S", 0.209, 0.0974, 0.9794], ["S", 0.2098, 0.0999, 0.1151], ["W", 0.7074, 0.7641, 0.0467], ["S", 0.3755, 0.4324, 0.9785], ["S", 0.376, 0.4309, 0.1143], ["W", 0.8758, 0.0993, 0.0477], ["S", 0.5411, 0.7652, 0.9797], ["S", 0.5425, 0.7643, 0.1157], ["W", 0.7083, 0.2648, 0.0485], ["S", 0.3752, 0.9313, 0.9806], ["S", 0.3771, 0.9331, 0.1165], ["W", 0.8744, 0.5982, 0.048], ["S", 0.5419, 0.2636, 0.9797], ["S", 0.5407, 0.2662, 0.1155], ["W", 0.0425, 0.9329, 0.0479], ["S", 0.7101, 0.599, 0.9789], ["S", 0.707, 0.5981, 0.1151], ["W", 0.0422, 0.4322, 0.048], ["S", 0.7098, 0.1001, 0.9809], ["S", 0.7097, 0.0985, 0.1163], ["Tm", 0.3585, 0.0841, 0.6556], ["O", 0.9602, 0.6173, 0.5672], ["O", 0.6053, 0.1634, 0.2368], ["Tm", 0.8575, 0.7702, 0.5563], ["Tm", 0.9411, 0.2509, 0.38], ["Y", 0.1425, 0.6555, 0.7947], ["Tm", 0.6125, 0.9165, 0.4107], ["O", 0.2768, 0.2349, 0.2945], ["Y", 0.4886, 0.4772, 0.6912], ["Tm", 0.7702, 0.9514, 0.8427], ["O", 0.8736, 0.3524, 0.6719], ["Tm", 0.5186, 0.0056, 0.7787], ["O", 0.1723, 0.0082, 0.4054], ["O", 0.9697, 0.8041, 0.4771], ["O", 0.4606, 0.2981, 0.4531], ["O", 0.3747, 0.5312, 0.4923], ["Tm", 0.4349, 0.2592, 0.8096], ["O", 0.0238, 0.0596, 0.2314], ["Tm", 0.3038, 0.9028, 0.4119], ["O", 0.8962, 0.891, 0.7889], ["O", 0.6637, 0.7004, 0.5191], ["Y", 0.6291, 0.0154, 0.6116], ["O", 0.6479, 0.7309, 0.8571], ["O", 0.6878, 0.7621, 0.3917], ["Tm", 0.8497, 0.1779, 0.7283], ["O", 0.7028, 0.2202, 0.7757], ["O", 0.9605, 0.9979, 0.5492], ["Tm", 0.4813, 0.6712, 0.3112], ["O", 0.104, 0.292, 0.5891], ["Tm", 0.7347, 0.4021, 0.7286], ["O", 0.3947, 0.7516, 0.3889], ["O", 0.4005, 0.4274, 0.7951], ["Tm", 0.1487, 0.0234, 0.5024], ["O", 0.369, 0.7778, 0.7741], ["O", 0.3468, 0.0341, 0.8009], ["O", 0.2182, 0.8489, 0.6348], ["Tm", 0.1574, 0.6272, 0.2934], ["O", 0.5688, 0.7833, 0.6481], ["O", 0.6743, 0.7283, 0.2674], ["O", 0.8305, 0.0464, 0.6569], ["O", 0.4299, 0.1291, 0.3353], ["O", 0.9173, 0.8359, 0.6482], ["O", 0.0474, 0.7735, 0.8447], ["O", 0.9076, 0.6089, 0.7553], ["O", 0.3581, 0.7384, 0.2573], ["Tm", 0.7665, 0.6284, 0.3166], ["Tm", 0.6135, 0.2955, 0.3832], ["Y", 0.9464, 0.1915, 0.5157], ["O", 0.6203, 0.9325, 0.3192], ["O", 0.3293, 0.5422, 0.711], ["Y", 0.2333, 0.7696, 0.5491], ["Tm", 0.2432, 0.5467, 0.428], ["Tm", 0.4443, 0.9625, 0.2762], ["Y", 0.1564, 0.9939, 0.3008], ["O", 0.2491, 0.1374, 0.5848], ["O", 0.4943, 0.2857, 0.7198], ["Tm", 0.2959, 0.3381, 0.5449], ["Tm", 0.5775, 0.5629, 0.4441], ["O", 0.7412, 0.5146, 0.6511], ["O", 0.3066, 0.025, 0.2301], ["Tm", 0.7525, 0.8414, 0.7007], ["O", 0.7227, 0.3833, 0.5005], ["Tm", 0.8037, 0.3255, 0.2658], ["O", 0.9324, 0.5935, 0.2704], ["O", 0.2068, 0.1691, 0.8343], ["O", 0.8872, 0.1896, 0.2828], ["O", 0.6646, 0.4277, 0.8292], ["O", 0.1668, 0.6899, 0.4567], ["O", 0.0117, 0.3885, 0.4584], ["O", 0.3341, 0.4831, 0.2479], ["O", 0.1554, 0.2158, 0.4711], ["O", 0.4784, 0.8706, 0.5478], ["O", 0.9285, 0.8495, 0.3234], ["Tm", 0.8195, 0.9581, 0.2838], ["Y", 0.9209, 0.5504, 0.4645], ["Tm", 0.7896, 0.6703, 0.8151], ["O", 0.2665, 0.6183, 0.5994], ["O", 0.5868, 0.9719, 0.8656], ["Tm", 0.3525, 0.7549, 0.6788], ["Tm", 0.456, 0.2427, 0.2531], ["O", 0.7471, 0.5386, 0.4029], ["Tm", 0.4527, 0.6404, 0.8021], ["Tm", 0.9842, 0.6805, 0.663], ["O", 0.0348, 0.1239, 0.3488], ["O", 0.9262, 0.1913, 0.8257], ["Tm", 0.5315, 0.1626, 0.5073], ["Tm", 0.0508, 0.0874, 0.6385], ["O", 0.4859, 0.9882, 0.6857], ["Tm", 0.1215, 0.2904, 0.2702], ["O", 0.2167, 0.5304, 0.8342], ["O", 0.8351, 0.0566, 0.4344], ["O", 0.0461, 0.4405, 0.2301], ["O", 0.134, 0.4449, 0.3441], ["Tm", 0.1295, 0.9839, 0.7889], ["Y", 0.1706, 0.3288, 0.7991], ["Tm", 0.1305, 0.4421, 0.6581], ["O", 0.6419, 0.6438, 0.7475], ["O", 0.4145, 0.4957, 0.3777], ["O", 0.3129, 0.9762, 0.5027], ["Tm", 0.4821, 0.6735, 0.5659], ["O", 0.7611, 0.18, 0.5509], ["O", 0.6933, 0.9567, 0.7618], ["O", 0.1274, 0.6172, 0.7037], ["O", 0.444, 0.4749, 0.6031], ["O", 0.8098, 0.3295, 0.3573], ["O", 0.1772, 0.0613, 0.7045], ["O", 0.5519, 0.1901, 0.6004], ["O", 0.6411, 0.402, 0.2959], ["Tm", 0.7676, 0.3775, 0.5903], ["Y", 0.2837, 0.2514, 0.3904], ["Tm", 0.9244, 0.9204, 0.4087], ["O", 0.219, 0.8336, 0.3253], ["O", 0.5438, 0.0686, 0.4271], ["O", 0.0708, 0.2604, 0.7144], ["H", 0.0557, 0.0414, 0.1955], ["H", 0.3352, 0.5515, 0.2213], ["H", 0.0759, 0.4713, 0.1911], ["H", 0.9441, 0.6299, 0.2315], ["H", 0.0804, 0.8033, 0.8836], ["H", 0.8729, 0.2342, 0.8393], ["H", 0.7108, 0.376, 0.8408], ["H", 0.5195, 0.9354, 0.8964]]}, "definitions": "The barrier for holes is the channel's valence edge less the insulator's, and that for electrons is the insulator's conduction edge less the channel's. By our own rule, the glass's valence edge passes over one filled level for every 20 anions, which in oxides usually puts it 0.2 to 0.7 eV under the highest, and with nitrogen can put it further. Its conduction edge passes over up to as many empty levels that are spread over fewer than ten atoms.", "run_times": ["r²SCAN and HSE06 on the channel in our DFT code, 2 runs (3 to 12 atoms): 22 to 28 s each on 16 vCPUs (AMD EPYC, Intel Xeon).", "melt, quench and vibrations of the glass with PET-MAD, 6 runs (100 atoms): 1,908 to 2,593 s each on 4 vCPUs (AMD EPYC).", "r²SCAN relaxation of the glass in our DFT code, 6 runs (100 atoms): 196 to 420 s each on 16 vCPUs (AMD EPYC).", "levels of the glass in our DFT code, once with HSE06 and twice with dielectric-dependent PBE0, 6 runs (100 atoms): 284 to 430 s each on 16 vCPUs (AMD EPYC, Intel Xeon).", "melt and quench of the film with PET-MAD, 16 runs (122 atoms): 1,305 to 2,441 s each on 4 vCPUs (AMD EPYC).", "relaxation of the sheet on the film with PET-MAD and D3, 16 runs (158 atoms): 362 to 677 s each on 4 vCPUs (AMD EPYC, Intel Xeon).", "r²SCAN+rVV10 relaxation of the stack in our DFT code, 16 runs (158 atoms): 66 to 183 s each on 16 vCPUs (AMD EPYC, Intel Xeon)."]}